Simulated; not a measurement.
{"formula": "Li2Sr3", "space_group": "P4_2/mnm", "property": "optical response and colour of a metal", "method": {"name": "r²SCAN", "program": "dft", "known_error": "In our tests on 21 metals, its reflectance near 633 nm missed the measured one by 4 percentage points in the median, but by 19 to 28 in copper, TiN and AuAl₂, and in an earlier test by 38 in VN."}, "notes": ["The spectrum is that of independent particles, without local fields or spin–orbit coupling. The free electrons' damping isn't calculated, but taken as 0.1 eV. The transitions between bands are smeared by 0.1 eV, and their lifetimes, which would smooth peaks and dips, are left out.", "A reflectance is a flat surface's at normal incidence, and the colour is that of its mirror reflection in daylight. They and ε are means over polarisations. The film is free-standing and has that mean ε, and the sunlight is AM1.5G. The sphere is far smaller than the wavelength, and a value for a range is a mean over photon energy.", "The lowest plasmon is taken as the first energy at which ε₁ rises through zero with an ε₂ under 2, or under 5 if that zero is sharp. The strongest peak of energy loss can lie far higher."], "values": {"unscreened_plasma_energy_of_free_electrons_eV": 2.46, "polarisation_of_plasmon_and_onset": "none, as they are those of the mean ε", "lowest_plasmon_eV": 5.16, "interband_onset_eV": null, "reflectance_percent": {"450 nm": 73, "550 nm": 81, "633 nm": 83, "650 nm": 84}, "permittivity_at_633_nm": {"ε1": -8.5, "ε2": 2.6}, "interband_ε2": {"0.5 eV": 96, "0.75 eV": 36, "1 eV": 18, "1.25 eV": 9.5, "1.5 eV": 5.5, "2 eV": 2.4, "3 eV": 1.2, "5 eV": 1.0}, "plasmonic_quality_−ε1/ε2_at_633_nm": 3.2, "colour_CIELAB": {"L*": 92, "a*": 0, "b*": 6, "C*": 6}, "sunlight_absorbed_by_an_opaque_piece_percent": 19, "daylight_through_a_10_nm_film_percent": 71, "width_of_hyperbolic_range_eV": 0.0, "absorption_of_a_small_sphere_in_water_um2_per_um3": {"400 to 700 nm": 107, "700 to 1350 nm": 4.2}, "mean_interband_ε2_from_800_to_2500_nm": 26}, "structure": {"cell": {"a": 9.83, "c": 8.804}, "sites": [["Li", "8j", 0.1137, 0.1137, 0.1818], ["Sr", "4d", 0, 0.5, 0.25], ["Sr", "4f", 0.3506, 0.3506, 0], ["Sr", "4g", 0.2105, 0.7895, 0]], "relaxed_in": "r²SCAN", "starting_structure": "a measured one from the Crystallography Open Database"}, "ground_state": {"method": "r²SCAN", "program": "dft", "energy_above_hull_meV_per_atom": 0, "magnetic_order": "none"}, "notes_on_the_results": {"notes": ["The free electrons' plasma energy is 2.46 eV (2.4 across c and 2.5 along c). With the transitions between bands, the lowest plasmon lies at 5.16 eV, where the mean ε₁ rises through zero and ε₂, with the free electrons' part, is 1.0. By axis, the lowest plasmons are: 5.35 eV across c and 4.21 eV along c.", "Up to 8 eV, the mean ε₂ of the transitions between bands has a local peak of 1.2 at 4.5 eV. It is already over 1 at 0.3 eV, the lowest energy that is looked at, so no onset is given. But it falls under 1 higher up. Counting only energies below 5 eV, it stays there longest from 3.32 eV, and that stretch ends at 4.22 eV. A clear window, in which it stays under 1 just above the plasmon, is looked for only where the plasmon lies under 5 eV.", "Between 0.5 and 5 eV, a small sphere of it in water absorbs with its most prominent peak at 2.82 eV, where its cross-section for each volume is 221 μm² per μm³ and ε is −3.4 + 0.98i for the polarisation that absorbs most. The sphere's plasmon needs ε₁ near −3.5 and a small ε₂.", "From 6.65 eV to 7.47 eV, ε₁ is negative for one polarisation and positive for another, and that is the widest of several such stretches. But to count as hyperbolic it has to be larger in size than ε₂ in both, and no such range is 0.05 eV wide. Within that stretch it comes nearest at 7.32 eV, where ε is 0.18 + 0.70i across c and −0.09 + 0.70i along c."]}, "run_times": {"this_property": ["r²SCAN single point with independent-particle optics (20 atoms, 5×5×5 k-mesh, 280 empty bands): 39 min on 16 vCPUs (AMD EPYC)."]}}